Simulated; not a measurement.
{"formula": "Y4ZnSi3", "space_group": "Pmm2", "property": "orbital make-up of the electronic states", "method": {"name": "r²SCAN, with Löwdin's projections of the states", "program": "our DFT code", "known_error": "In our tests on 61 crystals, our DFT code and VASP agreed within 0.05 eV on a centre and 1 point on a share nine times in ten, but another choice of orbitals often changes a share by 10 to 60% of itself, and typically moves a centre by 0.1 eV, or by 0.3 for an early metal's d and 0.7 for a metal's p."}, "notes": ["Our DFT code projects the states on free atoms' orbitals, made orthogonal by Löwdin's method, and our own script averages over energy, so counts and shares are approximate.", "A shell's centre is the mean energy of the middle 80% of its filled states, over all its element's atoms, and its marks are the means around their 10% and 90% points. Its count includes its share of the bonds, so a formally empty shell has one too.", "In our tests against measurement (in arXiv:1505.05245 and arXiv:2007.11150), r²SCAN put the d states of Zn and Cd 1.6 to 3.2 eV too high.", "Energies are from the Fermi level, and states are counted down to −17 eV. A shell may have gaps between its marks, so its centre is a mean and needn't be a level. Weight in a distant band can pull a mark far out, and the centre too.", "Densities of states are of both spins, and are converged to about 5%, except beside narrow peaks and in dips. Those at the Fermi level are averaged over about 0.1 eV, so beside a steep edge they take in its tail.", "The rest of the states lies in shells that aren't named, such as most elements' outer s, or in no orbital, as between the atoms. Most metals' empty p shells aren't projected on, so their neighbours' counts and shares take in part of that weight.", "The d shell of Y is wide enough to take in part of the neighbours' states, so its weight in the filled states and at the Fermi level can be too high."], "caution": "The crystal's structure or ground state is in some doubt; see the notes after the results.", "structure": {"cell": {"a": 3.931, "b": 4.244, "c": 10.71}, "sites": [["Y", "1a", 0, 0, 0], ["Y", "1b", 0, 0.5, 0.4941], ["Y", "1c", 0.5, 0, 0.2775], ["Y", "1d", 0.5, 0.5, 0.78], ["Zn", "1a", 0, 0, 0.7061], ["Si", "1b", 0, 0.5, 0.2135], ["Si", "1c", 0.5, 0, 0.5625], ["Si", "1d", 0.5, 0.5, 0.0659]], "relaxed_in": "r²SCAN", "starting_structure": "a calculated one from the Alexandria database"}, "values": {"filled_shells": {"Y 4d": {"electrons_per_atom": 2.2, "centre_eV": -1.92, "lower_mark_eV": -6.3, "upper_mark_eV": -0.3}, "Zn 3d": {"electrons_per_atom": 9.9, "centre_eV": -7.25, "lower_mark_eV": -7.5, "upper_mark_eV": -7.0}, "Si 3p": {"electrons_per_atom": 3.1, "centre_eV": -2.75, "lower_mark_eV": -5.8, "upper_mark_eV": -1.0}}, "states_at_the_fermi_level_per_eV_per_atom": 0.48, "mean_states_per_eV_per_atom_in_ranges_from_the_fermi_level": {"−1.5 to 0 eV": 0.61, "−0.3 to 0 eV": 0.45, "0 to 0.3 eV": 0.59, "0 to 1.5 eV": 0.52}, "shares_at_the_fermi_level_percent": {"Y 4d": 78, "Si 3p": 10, "the rest": 11}, "states_at_the_fermi_level_per_eV_per_atom_of_its_element": {"Y 4d": 0.75, "Zn 3d": 0.013, "Si 3p": 0.13}}, "ground_state": {"method": "r²SCAN", "program": "our DFT code", "energy_above_hull_meV_per_atom": 5, "magnetic_order": "ferromagnetic", "kind_of_order_is_decided_in_this_method": false}, "notes_on_the_results": {"notes": ["Within 1.5 eV of the Fermi level the density of states, per eV and atom and averaged over about 0.1 eV, is highest (0.82) at −1.25 eV. It stays above half of that from −1.63 to +1.08 eV, which reaches beyond those 1.5 eV. Within 1.5 eV of the Fermi level it is lowest (0.33) at +1.30 eV.", "The remaining notes are on the crystal's structure and ground state.", "The magnetic order is undecided, since a rougher run with opposed spins, which are slight within the atomic spheres, ended near or below parallel spins and wasn't followed up. DFT often gives a metal weak moments that the real one lacks, so this one's may not be real."]}, "run_times": {"this_property": ["Our DFT code, r²SCAN single point with density of states, 2 runs (8 atoms, 1,632-point k-mesh for the density of states, spin-polarised): 91 s (324 k-points) and 1.9 min (910 k-points) on 16 vCPUs (AMD EPYC)."]}}